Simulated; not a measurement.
{"formula": "Cu3NbSe4", "space_group": "P-43m", "property": "the gap's shift by zero-point motion and by warming, and its slope", "method": {"name": "the gap with temperature, starting from the crystal as relaxed in r²SCAN", "program": "VASP 6.6.1; our DFT code; the learned potential PET-OMAD; the learned potential PET-MAD", "settings": {"functional": "r2SCAN"}, "run_in": "r²SCAN", "by_quantity": ["band gap: r²SCAN's gap plus its shift to 300 K, by r²SCAN's harmonic phonons, and in part a learned potential's expansion of a structure that it relaxed and DFT didn't", "slope of the gap with temperature, zero-point shift of the gap: r²SCAN's harmonic phonons, and in part a learned potential's expansion of a structure that it relaxed and DFT didn't"], "in_general": "Second-order perturbation theory (Allen, Heine and Cardona, non-adiabatic) shifts the ground state's band edges by PBEsol's or r²SCAN's harmonic phonons, corrected for long polar waves. Thermal expansion comes from a learned potential, which relaxes the crystal itself, and its effect from the ground state's method. Anharmonicity, spin–orbit coupling and excitons are omitted. PBE's zero-point shifts mostly lie within 25% of measured ones (Miglio and others, 2020), and slopes are usually too gentle. A run that names no functional takes r²SCAN where the tool allows that for the crystal, and otherwise PBEsol. In our tests on 15 crystals, r²SCAN's zero-point shifts were 40% over measured ones at the median. PBEsol's shifts are ABINIT's or Quantum ESPRESSO 7.5's, with our own pseudopotentials. r²SCAN's are VASP's, from displaced supercells. Our scripts join the sums and work out α, the expansion, supercells' force constants and, outside ABINIT, the longest waves."}, "values": {"zero-point_shift_of_the_gap_with_r²SCAN's_phonons_in_meV": -28, "shift_of_the_gap_at_300_K_from_the_static_crystal's_with_r²SCAN's_phonons_in_meV": -79, "change_of_the_gap_with_temperature_near_300_K_with_r²SCAN's_phonons_in_meV/K": -0.232, "change_of_the_gap_with_temperature_near_300_K_at_a_fixed_lattice_with_r²SCAN's_phonons_in_meV/K": -0.244, "zero-point_shift_of_the_gap_at_a_fixed_lattice_with_r²SCAN's_phonons_in_meV": -30, "shift_of_the_gap_at_300_K_at_a_fixed_lattice_with_r²SCAN's_phonons_in_meV": -84, "band_gap_at_300_K_with_r²SCAN's_phonons_in_eV": 1.46, "Fröhlich_coupling_α_of_the_more_strongly_coupled_carrier_with_r²SCAN's_phonons": 0.1}, "structure": {"cell": {"a": 5.663}, "sites": [["Cu", "3c", 0, 0.5, 0.5], ["Nb", "1b", 0.5, 0.5, 0.5], ["Se", "4e", 0.2505, 0.2505, 0.2505]], "relaxed_in": "r²SCAN", "starting_structure": "a calculated one from the Materials Project"}, "notes_on_the_results": {"notes": ["The gap with temperature, by the non-adiabatic theory of Allen, Heine and Cardona in VASP, with r²SCAN's electrons and harmonic phonons in the ground state's own cell. Between the ground state's band edges this calculation has a gap of 1.54 eV.", "At a fixed lattice, zero-point motion moves the valence edge (at R) by +11 meV and the conduction edge (at X) by −19, and so the gap by −30. At 300 K these are +29, −55 and −84 meV.", "For comparison, the long-range field of polar phonons alone would bind a hole by 3 meV (α = 0.097, with ⟨√m⟩² = 0.75 electron masses), and an electron by 4 meV (α = 0.12, with ⟨√m⟩² = 1.1 electron masses). That is Fröhlich's αħω, with ε∞ = 6.9, ε₀ = 7.2 and a mean polar phonon of 33 meV. The Born charges and ε∞ are by perturbation theory in our DFT code, with r²SCAN.", "The phonons' mean energy is 20 meV. The atoms' root mean square displacements along one axis at 0 and 300 K are, in pm: Cu 5.0 and 11.9; Se 4.2 and 10.0; Nb 3.4 and 8.1.", "The thermal expansion is by the quasi-harmonic approximation to first order, in the learned potential PET-OMAD, on a structure that the potential relaxed and DFT didn't. Put on the ground state's own cell, it changes the volume by +0.42% at 0 K and +0.98% at 300 K. In r²SCAN that moves the gap by +2 and +5 meV, with a slope of +0.012 meV/K near 300 K. A second learned potential, PET-MAD, gives its own expansion, likewise of a structure that it relaxed, by which the gap in r²SCAN moves by +2 and +5 meV, with a slope of +0.013 meV/K. Such potentials' expansions are typically 10 to 20% off measurement.", "In all, the gap lies −28 meV from the static crystal's at 0 K, and −79 meV at 300 K. Near 300 K it changes by −0.232 meV/K: −0.244 by vibrations and +0.012 by expansion. With r²SCAN's static gap of 1.54 eV, that leaves 1.46 eV at 300 K.", "The phonons were calculated in one supercell, of 64 atoms and with one wave vector for its electrons, and interpolated to a mesh of 16×16×16, with a correction for longer polar waves. Halving that mesh moves the shifts at 0 and 300 K by 1 and 2 meV, and the slope by 0.01 meV/K."], "on_the_method": {"caveats": ["A second learned potential, PET-MAD, gives its own expansion, likewise of a structure that it relaxed, by which the gap in r²SCAN moves by +2 and +5 meV, with a slope of +0.013 meV/K. Such potentials' expansions are typically 10 to 20% off measurement."]}}, "run_times": {"this_calculation": ["Our DFT code, r²SCAN single point, 8 runs (8 atoms): from 5 s (5×5×5 k-mesh) to 7 s (256 k-points) on 4 vCPUs (AMD EPYC), summing to 50 s.", "Our DFT code, r²SCAN DFPT permittivity and Born charges with their ground state (8 atoms, 5×5×5 k-mesh, further k-points of its own for the field's response): 22 s on 4 vCPUs (AMD EPYC).", "The learned potential PET-OMAD, relaxation, and quasi-harmonic phonons in supercells (8-atom unit cell): 49 s on 4 vCPUs (Intel Xeon).", "Our DFT code, r²SCAN single point with band energies, 7 runs (8 atoms, 54 k-points, bands at 26 k-points): 11 to 12 s each on 4 vCPUs (AMD EPYC), summing to 83 s.", "The learned potential PET-MAD, relaxation, and quasi-harmonic phonons in supercells (8-atom unit cell): 39 s on 4 vCPUs (Intel Xeon)."]}}